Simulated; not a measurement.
{"formula": "RhPt2B", "space_group": "Pmmn", "property": "electric field gradients and quadrupole couplings", "method": {"name": "r²SCAN", "program": "dft", "known_error": "These runs use's own PAW data, which differ from the ground state's."}, "notes": ["The gradients are for atoms at rest. Vzz is the tensor's principal value of largest size. A coupling is the size of eQVzz/h, for the isotope's tabulated quadrupole moment Q (Stone, IAEA, INDC(NDS)-0833, 2021).", "Spin–orbit coupling is left out, which can move the gradients at and beside Pt. In our tests it moved some heavy elements' by next to nothing, and Bi's in Bi₂Se₃ by over half.", "We haven't compared a gradient at Pt with measurement, so the known error doesn't cover it."], "caution": "Some of these results are doubtful; see the notes after them.", "values": {"sites": {"Rh": {"Vzz_1e21_V_per_m2": -3.49, "asymmetry": 0.44}, "Pt": {"Vzz_1e21_V_per_m2": 8.4, "asymmetry": 0.12, "Vzz_axis": "at 85° to its shortest bond (to B)"}, "B": {"Vzz_1e21_V_per_m2": 0.36, "asymmetry": 0.77, "isotope": "11B", "quadrupole_coupling_size_MHz": 0.358, "highest_NQR_line_MHz": 0.196}}}, "structure": {"origin_choice": 2, "cell": {"a": 2.791, "b": 7.785, "c": 4.81}, "sites": [["Rh", "2a", 0.25, 0.25, 0.2368], ["Pt", "4e", 0.25, 0.0676, 0.7328], ["B", "2b", 0.25, 0.75, 0.086]], "relaxed_in": "r²SCAN", "starting_structure": "a calculated one from the Alexandria database"}, "ground_state": {"method": "r²SCAN", "program": "dft", "energy_above_hull_meV_per_atom": 73, "magnetic_order": "none"}, "notes_on_the_results": {"notes": ["Among the atoms of Pt, Vzz lies along 2 different directions.", "By Löwdin's projections in the DFT code, Pt's d orbitals hold 8.89 electrons, and dxy + dx²−y² − (dxz + dyz)/2 − dz² is −0.18, with z along the axis of Vzz. These counts move charge from anions to cations, so they compare only between sites with like neighbours, and to about 0.03 electron. A positive imbalance makes Vzz more positive, but uneven p orbitals, which aren't counted, often outweigh it.", "The gradient at Pt is what is left of large parts that cancel.", "At Rh and B, a coarser mesh of k-points may change the gradient by up to a quarter, or by 0.04 × 10²¹ V/m² where it is small."]}, "run_times": {"this_property": ["r²SCAN single point with electric field gradients (8 atoms, 3,744 k-points): 33 s on 4 vCPUs (AMD EPYC).", "r²SCAN single point with electric field gradients on a coarser k-mesh as a check (8 atoms, 1,728 k-points): 76 s on 4 vCPUs (Intel Xeon).", "r²SCAN single point (8 atoms, 840 k-points): 19 s on 4 vCPUs (AMD EPYC).", "Together these used 8.5 vCPU-minutes."]}}